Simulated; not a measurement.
{"formula": "CoNbO4", "space_group": "C2/m", "property": "point defect", "of": {"defect": "interstitial O"}, "method": {"name": "HSE06 supercell at one k-point, with the atoms held where r²SCAN left them after a search in PBEsol, and corrected for its size", "program": "VASP 6.6.1, with our DFT code for the band gap and the permittivities, and pydefect 0.10.1 for the correction"}, "notes": ["Charges from 0 to −2 were calculated, in a supercell of 96 atoms whose images lie 10.0 Å apart. There, at one mean-value k-point, away from Γ, VASP relaxed seven defect structures with PBEsol, and then, with r²SCAN, the best at each charge that the defect held. A relaxation stops, often at its first step in the second functional, once it is predicted to gain under 4 meV more in the first or 8 meV in the second, and that gain is counted. One that runs out of steps may have up to 50 meV left. The size correction (after Kumagai and Oba) uses a static permittivity of 8.9 to 18.2 by axis.", "Only its likeliest places were calculated, so a lower one may have been missed. Only the nearest neighbours are listed, so longer bonds may be left out. The host's Co may turn high-spin beside a defect, which wasn't sought, so lower states may have been missed.", "HSE06 may make the gap of a non-magnetic compound of Co far too wide, as it does pyrite's by over 1 eV, so levels may lie nearer one edge or both than is given.", "The remaining notes are on the crystal's structure and ground state.", "The gap in r²SCAN is typically 20 to 30% too narrow, by our tests."], "caution": "Some of these results are doubtful; see the notes after them.", "values": {"host_band_gap_eV": 3.37, "stable_charges": null, "transition_levels": [{"charges": "0/-2", "above_valence_band_eV": null, "below_conduction_band_eV": null}]}, "structure": {"cell": {"a": 12.076, "b": 3.794, "c": 6.447, "beta": 107.84}, "sites": [["Co", "4i", 0.2047, 0, 0.3278], ["Nb", "4i", 0.1048, 0, 0.7371], ["O", "4i", 0.0571, 0, 0.3623], ["O", "4i", 0.1438, 0, 0.0272], ["O", "4i", 0.2635, 0, 0.6384], ["O", "4i", 0.3582, 0, 0.3021]], "relaxed_in": "r²SCAN", "starting_structure": "a measured one from the Crystallography Open Database"}, "ground_state": {"method": "r²SCAN", "program": "our DFT code", "energy_above_hull_meV_per_atom": 38, "magnetic_order": "none"}, "notes_on_the_results": {"notes": ["VASP then ran HSE06 on two of the defect's structures and on the perfect cell, with the atoms held. Those are the states that were stable in r²SCAN or might become so, and the hybrid hasn't tested any other charge. The valence-band top is the perfect cell's highest level, moved by r²SCAN's step from its k-point to the true top, and the gap of 3.4 eV is HSE06's by our DFT code.", "As the Fermi level rises through the gap, the defect's charge seems to go from 0 to −2. (0/−2) isn't settled: at a charge of −1, not every starting structure settled in the search for a distortion that traps its hole. Whatever that state's energy, the charges 0 and −2 cross 2.46 eV above the valence-band top and 0.90 eV below the conduction-band bottom. The charge of 0 may not be stable at all, since the state at a charge of −1 may lie lower. No positive state was found to be stable in the gap.", "Counting from the valence-band top, the study from r²SCAN's energies, in the same gap, has (0/−2) unsettled at 2.30 eV.", "At a charge of −2, it has 2 Nb at 2.01 Å and 1 O at 2.23 Å. At a charge of 0, it has 1 O at 1.50 Å.", "At a charge of 0, HSE06 leaves a force of 1.4 eV/Å, net of any in the perfect cell, on an atom, so that state might gain up to some tenths of an eV by relaxing.", "No run was made at a positive charge, since the search stops where PBEsol shows no level of the defect's own for more holes, so such a state isn't ruled out. Not every starting structure settled in the search for a distortion that traps a hole at a charge of −2, so a lower state at a charge of −1 may have been missed.", "The remaining notes are on the crystal's structure and ground state.", "Learned potentials relaxed some other structures of this formula and put them higher, and DFT didn't calculate them, so one may still be lower."], "on_the_method": {"known_error": "This sort of defect wasn't checked systematically, but donors' levels deeper than 0.1 eV were 0.3 eV from measured ones on average, and anion vacancies' 0.5 eV."}}, "run_times": {"this_property": ["Our DFT code, r²SCAN single point (12 atoms, 72 k-points): 6 s on 4 vCPUs (AMD EPYC).", "Our DFT code, HSE06 single point with band energies (12 atoms, 135 k-points, bands at 4 k-points): 2.2 min on 16 vCPUs (AMD EPYC).", "Our DFT code, r²SCAN single point with band energies (12 atoms, 128 k-points, bands at 4 k-points): 12 s on 4 vCPUs (AMD EPYC).", "Our DFT code, r²SCAN DFPT Γ-point phonons, permittivity and Born charges with their ground state (12 atoms, 160 k-points, further k-points of its own for the field's response): 1.7 min on 16 vCPUs (AMD EPYC).", "pydefect, finite-size charge corrections, 12 runs: 2 to 6 s each on 4 vCPUs, summing to 37 s.", "Its runs, timed or not, include those on the perfect crystal, and the semilocal search for the defect's structures."]}}